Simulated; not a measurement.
{"formula": "MgSe", "space_group": "Fm-3m", "property": "phonon-limited carrier mobility", "of": {"carriers": "holes"}, "method": {"name": "Iterated Boltzmann equation with all phonons and electron–phonon matrix elements in PBEsol at the structure given, dipoles and quadrupoles included, on bands that our own script fitted to HSE06's, with spin–orbit coupling in the bands but not in the permittivities", "program": "ABINIT 10.8.3, and our DFT code for HSE06's bands", "known_error": "It leaves out defects, dopants and two-phonon scattering, and in our tests on ten mobilities it gave 0.7 to 3.2 times the measured value, and typically 1.7 times."}, "notes": ["The remaining notes are on the crystal's structure and ground state.", "A real form can lie above another if it is made at high pressure or temperature. DFT can also misrank two forms, as r²SCAN puts rutile above anatase, and hcp Co above bcc.", "The gap in r²SCAN is typically 20 to 30% too narrow, by our tests."], "values": {"drift_mobility_300K_cm2_per_V_s": 27, "weighted_mobility_300K_cm2_per_V_s": 49, "diffusion_coefficient_300K_cm2_per_s": 0.7, "momentum_relaxation_time_300K_fs": 14, "acoustic_branches_share_of_resistance_to_nearest_5_percent": 10, "conductivity_mass_300K_in_electron_masses": 0.92, "density_of_states_mass_of_all_valleys_300K_in_electron_masses": 1.5, "effective_density_of_states_300K_1e19_per_cm3": 4.5, "modelled_seebeck_coefficient_at_1e18_per_cm3_300K_microvolt_per_K": 500, "modelled_highest_power_factor_300K_microwatt_per_cm_K2": 5.5, "electronic_permittivity": 6.0, "static_permittivity": 18.0, "highest_phonon_energy_meV": 40}, "structure": {"cell": {"a": 5.473}, "sites": [["Mg", "4a", 0, 0, 0], ["Se", "4b", 0.5, 0.5, 0.5]], "relaxed_in": "r²SCAN", "starting_structure": "a measured one from the Crystallography Open Database"}, "ground_state": {"method": "r²SCAN", "program": "our DFT code", "energy_above_hull_meV_per_atom": 11, "magnetic_order": "none"}, "notes_on_the_results": {"notes": ["The holes lie in one valley at Γ. The band nearest the gap holds 94% of the holes, and the next bands hold the rest.", "The permittivities are PBEsol's, with its gap widened by 0.92 eV, as much as HSE06 widens it between PBEsol's edges. 1/ε∞ − 1/ε₀, together with the polar phonons' energy, sets how strongly those of long wavelength scatter. At shorter wavelengths the scattering keeps more of PBEsol's own screening.", "The Seebeck coefficient and the power factor are from a model with these carriers alone, in which the conductivity is a power of the energy, fitted to the Boltzmann equation's solution. The power factor is the highest within the doping that the model covers, at about 5 × 10¹⁹ per cm³. The model leaves out scattering by dopants, screening by their carriers, and phonon drag. In our tests on 19 samples of seven crystals, within the doping that it covers, it gave 0.3 to 1.4 times the measured Seebeck coefficients, and typically 0.8 times. It gave 1.2 to 6 times four measured power factors. With a third as many wavevectors the power factor is 11% higher. On that mesh the mobility changes the other way, so the difference comes from the model's fitted exponent or the density-of-states mass.", "With PBEsol's own bands (conductivity mass 0.99 mₑ) and electronic permittivity (6.8), the mobility would be about the same. With a third as many wavevectors for the carriers, the mobility is 15% lower, so a finer mesh would probably raise it further.", "The remaining notes are on the crystal's structure and ground state.", "The crystal lies 11 meV per atom above another structure of this formula, one from the Materials Project in space group P6_3mc."]}, "run_times": {"this_property": ["ABINIT, PBEsol search for band valleys with its ground state (2 atoms, bands with spin–orbit coupling): 72 s on 32 vCPUs (Intel Xeon).", "ABINIT, PBEsol DFPT electron–phonon coupling with its ground state and iterative Boltzmann mobilities (2 atoms, 4×4×4 q-mesh, k-meshes up to 48×48×48 near the band edge, bands with spin–orbit coupling): 6.3 min on 32 vCPUs (AMD EPYC)."]}}